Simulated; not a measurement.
{"formula": "(NH4)6Sb4(SO4)3F12", "space_group": "P3", "property": "relaxed structure and ground state", "method": {"name": "revPBE", "program": "dft", "in_general": "The crystal is relaxed with density functional theory in a plane-wave PAW code, using revPBE, a GGA functional, with spin. DFT starts from a learned potential's guess (PET-MAD or PET-OMat) where that lies near the starting structure, and from the starting structure too where the guess goes far. A few collinear magnetic orders are tried wherever a moment survives, and the relaxation keeps the starting symmetry unless such an order lowers it. All this is at 0 K, for perfectly ordered crystals, without zero-point energy, spin–orbit coupling, a Hubbard U or long-range dispersion forces."}, "caution": "Some of these results are doubtful; see the notes after them.", "structure": {"cell": {"a": 20.335, "c": 7.246}, "sites": [["N", "3d", 0.0736, 0.309, 0], ["N", "3d", 0.0563, 0.468, 0.6462], ["N", "3d", 0.0792, 0.7237, 0.4482], ["N", "3d", 0.2513, 0.1877, 0.7689], ["N", "3d", 0.3481, 0.1339, 0.3091], ["N", "3d", 0.4966, 0.4383, 0.1065], ["H", "3d", 0.0006, 0.5323, 0.1089], ["H", "3d", 0.0729, 0.2906, 0.1336], ["H", "3d", -0.0238, 0.7881, 0.6793], ["H", "3d", 0.1019, 0.2911, 0.9126], ["H", "3d", 0.0782, 0.468, 0.5144], ["H", "3d", 0.0306, 0.6751, 0.491], ["H", "3d", 0.0574, 0.5189, 0.6663], ["H", "3d", 0.0984, 0.369, -0.0036], ["H", "3d", 0.0883, 0.4638, 0.754], ["H", "3d", 0.0652, 0.7663, 0.434], ["H", "3d", 0.0973, 0.7148, 0.3223], ["H", "3d", 0.1211, 0.7388, 0.5479], ["H", "3d", 0.2489, 0.1361, 0.7551], ["H", "3d", 0.2407, 0.1957, 0.9065], ["H", "3d", 0.2653, -0.019, 0.9516], ["H", "3d", 0.3046, 0.2311, 0.7284], ["H", "3d", 0.2919, 0.124, 0.3181], ["H", "3d", 0.3488, 0.0859, 0.3485], ["H", "3d", 0.4781, 0.3995, -0.0009], ["H", "3d", 0.3846, 0.1776, 0.3979], ["H", "3d", 0.367, 0.1476, 0.1747], ["H", "3d", 0.4222, -0.0013, 0.6536], ["H", "3d", 0.4923, 0.411, 0.2317], ["H", "3d", 0.5538, 0.477, 0.0805], ["Sb", "1a", 0, 0, -0.0101], ["Sb", "1b", "1/3", "2/3", 0.423], ["Sb", "1c", "2/3", "1/3", 0.3183], ["Sb", "3d", 0.0362, 0.1697, 0.539], ["Sb", "3d", 0.1795, 0.6792, 0.9048], ["Sb", "3d", 0.4804, 0.1876, 0.8075], ["S", "3d", 0.1396, 0.5093, 0.139], ["S", "3d", 0.1756, 0.1555, 0.2656], ["S", "3d", 0.4619, 0.3224, 0.6003], ["O", "3d", 0.0261, 0.83, 0.4388], ["O", "3d", 0.0185, 0.9008, 0.1768], ["O", "3d", 0.0901, 0.457, 0.2862], ["O", "3d", 0.132, 0.4631, -0.0324], ["O", "3d", 0.1106, 0.5641, 0.0912], ["O", "3d", 0.1973, 0.0978, 0.3264], ["O", "3d", 0.221, 0.5535, 0.1922], ["O", "3d", 0.2357, 0.2127, 0.1436], ["O", "3d", 0.3844, 0.313, 0.5985], ["O", "3d", 0.4512, 0.2409, 0.5685], ["O", "3d", 0.4999, 0.3482, 0.7831], ["O", "3d", 0.5095, 0.3712, 0.4467], ["F", "3d", 0.0582, 0.2571, 0.373], ["F", "3d", 0.0863, 0.6145, 0.7568], ["F", "3d", 0.0861, 0.015, 0.82], ["F", "3d", 0.1126, 0.2393, 0.7229], ["F", "3d", 0.1245, 0.7099, 0.079], ["F", "3d", 0.2383, 0.4242, 0.7368], ["F", "3d", 0.2472, 0.6519, 0.5833], ["F", "3d", 0.2306, 0.0361, 0.6729], ["F", "3d", 0.3865, 0.1758, 0.9214], ["F", "3d", 0.4292, 0.0997, 0.6369], ["F", "3d", 0.4609, 0.1038, -0.0016], ["F", "3d", 0.5794, 0.2648, 0.1714]], "relaxed_in": "revPBE", "starting_structure": "one from the Crystallography Open Database (Waskowska and Lis, Acta Crystallographica C (39,1983-), 1988), to which we added H by geometry, and in which we moved one misplaced Sb site", "before_relaxation": {"space_group": "P3", "cell": {"a": 17.07, "c": 7.515}, "sites": [["N", "3d", 0.0291, 0.2685, 0], ["N", "3d", 0.0606, 0.4868, 0.6887], ["N", "3d", 0.131, 0.7407, 0.4645], ["N", "3d", 0.2683, 0.2304, 0.7914], ["N", "3d", 0.3896, 0.12, 0.3543], ["N", "3d", 0.4556, 0.3905, 0.1487], ["H", "3d", 0.0015, 0.5717, 0.1552], ["H", "3d", 0.0134, 0.2389, 0.1181], ["H", "3d", 0.0231, 0.7862, 0.7935], ["H", "3d", 0.0321, 0.2271, 0.9116], ["H", "3d", 0.0649, 0.4764, 0.5604], ["H", "3d", 0.0701, 0.6901, 0.4951], ["H", "3d", 0.0831, 0.5519, 0.7094], ["H", "3d", 0.0885, 0.3248, 0.0068], ["H", "3d", 0.0976, 0.4678, 0.7576], ["H", "3d", 0.1286, 0.7973, 0.4541], ["H", "3d", 0.1507, 0.7278, 0.3498], ["H", "3d", 0.1744, 0.7477, 0.559], ["H", "3d", 0.2539, 0.1733, 0.7308], ["H", "3d", 0.288, 0.2295, 0.9149], ["H", "3d", 0.3011, 0.0178, 0.9634], ["H", "3d", 0.3174, 0.2821, 0.7264], ["H", "3d", 0.3272, 0.1076, 0.3327], ["H", "3d", 0.391, 0.0629, 0.3463], ["H", "3d", 0.4074, 0.3271, 0.1287], ["H", "3d", 0.4094, 0.1465, 0.4744], ["H", "3d", 0.4307, 0.1632, 0.2639], ["H", "3d", 0.4545, 0.0033, 0.7273], ["H", "3d", 0.4872, 0.3947, 0.2617], ["H", "3d", 0.4993, 0.4105, 0.0491], ["Sb", "1a", 0, 0, 0.0077], ["Sb", "1b", "1/3", "2/3", 0.4666], ["Sb", "1c", "2/3", "1/3", 0.3711], ["Sb", "3d", 0.0239, 0.1556, 0.514], ["Sb", "3d", 0.2175, 0.7233, 0.9621], ["Sb", "3d", 0.5045, 0.199, 0.8701], ["S", "3d", 0.1272, 0.5138, 0.2346], ["S", "3d", 0.1971, 0.1687, 0.2434], ["S", "3d", 0.4978, 0.3628, 0.6027], ["O", "3d", 0.0105, 0.8224, 0.4264], ["O", "3d", 0.0339, 0.8732, 0.1232], ["O", "3d", 0.0396, 0.4502, 0.3115], ["O", "3d", 0.1317, 0.4834, 0.0532], ["O", "3d", 0.1349, 0.6034, 0.2238], ["O", "3d", 0.1972, 0.0808, 0.2483], ["O", "3d", 0.2011, 0.5183, 0.3431], ["O", "3d", 0.2824, 0.2392, 0.1832], ["O", "3d", 0.4187, 0.3699, 0.5562], ["O", "3d", 0.4739, 0.2661, 0.6073], ["O", "3d", 0.5281, 0.4014, 0.783], ["O", "3d", 0.5714, 0.4124, 0.4723], ["F", "3d", 0.063, 0.2652, 0.3803], ["F", "3d", 0.0971, 0.6531, 0.8515], ["F", "3d", 0.1016, 0.0297, 0.8492], ["F", "3d", 0.1081, 0.2343, 0.6973], ["F", "3d", 0.163, 0.7776, 0.0988], ["F", "3d", 0.189, 0.4282, 0.776], ["F", "3d", 0.2374, 0.6546, 0.6256], ["F", "3d", 0.2452, 0.0628, 0.6238], ["F", "3d", 0.4, 0.2003, 0.9679], ["F", "3d", 0.4201, 0.0981, 0.7242], ["F", "3d", 0.4756, 0.1054, 0.0465], ["F", "3d", 0.5625, 0.282, 0.2136]]}}, "values": {"volume_Å3_per_atom": 14.18, "density_g_per_cm3": 2.13, "formation_energy_eV_per_atom": -1.125, "band_gap_eV": 3.37, "least_direct_gap_eV": 3.4, "magnetic_order": "none"}, "notes_on_the_results": {"notes": ["Relaxed (NH₄)₆Sb₄(SO₄)₃F₁₂: space group P3, 183 atoms in the primitive cell, 14.18 Å³ per atom, 2.13 g/cm³", "Neighbours: N1, N2, N3, N4, N5 and N6 have 4 H at 1.02 to 1.06 Å. H1, H3, H6, H9, H10, H14, H16, H20 and H23 have 1 N at 1.03 to 1.05 Å, and face 1 O at 1.77 to 2.00 Å (N–H···O 156 to 172°). H2, H4, H7, H11, H12, H13, H21 and H22 have 1 N at 1.03 to 1.04 Å, and face 1 F at 1.79 to 1.99 Å (N–H···F 157 to 174°). H5, H8 and H17 have 1 N at 1.05 to 1.06 Å, and face 1 O at 1.69 to 1.72 Å (N–H···O 166 to 174°). H15 and H18 have 1 N at 1.02 Å, and face 1 F at 2.57 to 2.58 Å (N–H···F 116 to 127°). H19 has 1 N at 1.04 Å, and faces 1 O at 2.05 Å (N–H···O 151°). H24 has 1 N at 1.04 Å, and faces 1 F at 1.72 Å (N–H···F 170°). Sb1 has 3 F at 2.03 Å and 3 O at 2.61 Å [SbF₃ trigonal pyramid]. Sb2 has 3 F at 2.00 Å and 3 O at 2.84 Å [SbF₃ trigonal pyramid]. Sb3 has 3 F at 1.94 Å [SbF₃ trigonal pyramid]. Sb4 has 4 F (2 at 2.00, 1 at 2.02 and 1 at 2.68 Å) and 2 O at 2.60 and 2.82 Å [SbF₃ trigonal pyramid; 1 more O at 3.32 Å]. Sb5 and Sb6 have 3 F at 1.98 to 2.07 Å and 1 O at 2.27 to 2.45 Å [SbF₃O, all to one side, with angles of 76 to 156°]. S1, S2 and S3 have 4 O at 1.48 to 1.58 Å. O1, O2 and O5 have 1 S at 1.49 to 1.54 Å and 1 Sb at 2.45 to 2.61 Å (S–O–Sb 118 to 146°). O3, O4, O8, O9, O11 and O12 have 1 S at 1.48 to 1.52 Å. O6 and O7 have 1 S at 1.49 to 1.51 Å and 1 Sb at 2.82 to 2.84 Å (S–O–Sb 138 to 148°). O10 has 1 S at 1.58 Å and 1 Sb at 2.27 Å (S–O–Sb 117°). F1, F2, F4, F5, F6, F8 and F9 have 1 H at 1.79 to 1.97 Å on another atom and 1 Sb at 1.98 to 2.02 Å. F3 has 2 Sb at 2.03 and 2.68 Å (148° apart). F7, F10 and F12 have 1 Sb at 1.94 to 2.00 Å. F11 has 1 H at 1.72 Å on another atom and 1 Sb at 2.07 Å.", "The strongest bonds, judged by their lengths, form separate SbSO₄F₃, NH₄ and SbF₃ groups, and the shortest contact between those is H–O at 1.69 Å. Between atoms other than H it is Sb–O at 2.61 Å.", "DFT ends in this structure from the starting structure. From a learned potential's guess it ends with 182 of the 183 atoms over 0.15 Å from their places here, by up to 3.01 Å for H, in a cell that is strained by up to 9%. That is 426 meV lower for all 183 atoms together.", "Formation energy: −1.125 eV per atom, from N₂ molecules, H₂ molecules, rhombohedral Sb (space group R-3m), orthorhombic S₈ (space group Fddd), O₂ molecules and F₂ molecules.", "Magnetism: no moments survive from a start with parallel spins.", "Band gap (revPBE): 3.37 eV, indirect, from Γ to a point near k = (0.5, −0.33, 0.47). The least direct gap is 3.40 eV, at a point near k = (0.5, −0.33, 0.44). Here k is in the reciprocal axes of the conventional cell."], "on_the_method": {"caveats": ["Its layers, chains or molecules are all but unbound in this functional, so its volume probably depends on where the relaxation stopped."]}}, "run_times": {"this_calculation": ["The learned potential PET-MAD, first guess at the structure, which DFT may not use (183 atoms): 2.9 min on 4 vCPUs (Intel Xeon).", "revPBE single point, 2 runs (183 atoms, 9 k-points, spin-polarised): 84 to 92 s each on 16 vCPUs.", "revPBE relaxation, 7 runs (183 atoms): from 24 s (3 k-points, 2 steps) to 6.7 min (9 k-points, 30 steps) on 16 vCPUs, summing to 22 min.", "revPBE single point with band energies, 3 runs (183 atoms, 6 k-points): from 72 s (bands at 9 k-points) to 8.3 min (bands at 42 k-points) on 16 vCPUs, summing to 11 min.", "Together these used 10 vCPU-hours."]}}